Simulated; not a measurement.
{"fragment": "SiI4", "formula": "SiI4", "face": "MnP-type RhSi(011)", "about": "Part of a network of reactions for the thermal atomic layer deposition of RhSi on itself. The slab was cut from the crystal at rev-vdW-DF2's lattice (a = 5.570, b = 3.107, c = 6.393 Å), and is 7.0 Å thick, with its lowest 50% of atoms held and Si outermost. In rev-vdW-DF2 it had the lowest surface energy of 38 endings of 9 low-index faces that aren't polar, each in its smallest cell, at chemical potentials midway between those of the film's equilibria with its two neighbouring solids. In rev-vdW-DF2's tests of this slab with Cl, CO and an adatom, a finer k-mesh than the energies' moved an energy of adsorption by up to 0.02 eV (1.2%), and more held layers by 0.05 eV (3.8%), where the percentages are of those energies' mean size. The film is taken to be this form of the crystal, though it may grow in another, or be amorphous.", "method": "Plane-wave PAW DFT. rev-vdW-DF2 made the structures and vibrations, from starts that learned potentials proposed, and r²SCAN+rVV10, optB88-vdW and RPBE are single points on those structures. optB88-vdW is close kin to rev-vdW-DF2, so their agreement shows little, and RPBE has no dispersion, so it binds large fragments too weakly. A star marks what is adsorbed. Each fragment is alone in its cell on a clean face, where a film that grows is crowded and rough. Energies are electronic, with no zero-point energy unless they say so. The slab is Rh48Si48, with its lowest 48 atoms held, in a cell of 1.58 nm² by 27.5 Å, with a dipole correction. Its k-mesh is 2×2 shifted for structures and 2×2 shifted for energies, which are extrapolated from a Gaussian smearing of 0.2 eV. Each energy had a search for lower electronic states. rev-vdW-DF2's also tested for a magnet, and the other methods have spin only where it found one. Free molecules and solids were relaxed in rev-vdW-DF2 too, in cells and meshes of their own, and each method has one cutoff for them and the slab. Atoms count as bonded within 1.22 times the sum of their covalent radii plus 0.1 Å, and hollows of different stacking aren't told apart. Wavenumbers are with the slab held still, so by the reduced mass the stretch of a bond to one of its atoms is too low, by up to about half where that atom is much the lighter.", "search": "The learned potential PET-MAD relaxed 112 starts, which were made by bringing the free molecule down onto the face, so a form that lies behind a barrier isn't among them. It then tried 96 changes to the lowest. Another learned potential relaxed 144 more starts. DFT relaxed 5 of the proposed structures.", "known_errors": ["Against 9 binding energies of H, O and small molecules on Ru, Rh and Ir, derived from measurements, the mean absolute error was 0.33 eV (29% of the mean size) in rev-vdW-DF2, 0.49 (43%) in r²SCAN+rVV10, 0.33 (29%) in optB88-vdW and 0.29 (25%) in RPBE. In rev-vdW-DF2, all of them were too strong. RPBE's error is mostly that of NH₃ and two alkanes, which it binds too weakly or not at all. In rev-vdW-DF2, 7 differences between them of over 0.2 eV (0.61 on average) were 25% off, and 100% had the right sign. So rev-vdW-DF2 missed our pass mark (0.2 eV and 25%, with differences under 50% off and 85% right in sign). Trends between faces are barely tested. No measured case had a halogen, a precursor or a large ligand, or was on Mo or a compound.", "A random 75 early fragments were searched again, about three times as hard and from another seed. In rev-vdW-DF2 that found a state over 0.1 eV lower (3% of a mean formation energy) in 6 of them, by at most 0.8 eV. The larger ones among them had had about 50 to 65 starts on PET-MAD, where later ones have 112."], "first_starts_that_became_something_else_on_PET-MAD": {"SiI3* + I*": 34}, "outcome": "No minimum was found in which it stays whole. In rev-vdW-DF2 the lowest of its starts relaxed to SiI3* + I*.", "run_times": ["a search for a fragment's poses with the learned potential PET-MAD (101 atoms): 630 s on 16 vCPUs (Intel Xeon).", "relaxations with a learned potential, and not DFT (101 atoms): 16 s on one shared H100.", "rev-vdW-DF2 relaxation of a slab, 6 runs (96 to 101 atoms): 34 to 820 s each on 16 vCPUs (AMD EPYC, Intel Xeon).", "rev-vdW-DF2 single point on a slab, with a search for lower electronic states, 2 runs (96 atoms): 38 to 483 s each on 16 vCPUs (AMD EPYC).", "r²SCAN+rVV10 single point on a slab, with a search for lower electronic states (96 atoms): 191 s on 16 vCPUs (AMD EPYC).", "optB88-vdW single point on a slab, with a search for lower electronic states (96 atoms): 39 s on 16 vCPUs (AMD EPYC).", "RPBE single point on a slab, with a search for lower electronic states (96 atoms): 37 s on 16 vCPUs (AMD EPYC)."]}